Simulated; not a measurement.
{"formula": "PtAgAu4", "space_group": "Cmmm", "property": "Mössbauer parameters", "of": {"nucleus": "197Au"}, "method": {"name": "r²SCAN", "program": "dft", "known_error": "Those of linear gold(I) were 11 to 38% too small, and those of square-planar gold(III) up to 1.9 mm/s off, most of all where the measured one is near zero."}, "notes": ["Spin–orbit coupling is left out, which can move the gradients at and beside Pt and Au. In our tests it moved some heavy elements' by next to nothing, and Bi's in Bi₂Se₃ by over half.", "Where the asymmetry is near 1, the signs and Vzz's axis say little."], "caution": "Some of these results are doubtful; see the notes after them.", "values": {"sites": {"Au1": {"isomer_shift_mm_per_s": null, "quadrupole_splitting_mm_per_s": 0.65, "Vzz_1e21_V_per_m2": 5.84, "asymmetry": 0.55, "Vzz_axis": "along c"}, "Au2": {"isomer_shift_mm_per_s": null, "quadrupole_splitting_mm_per_s": 0.58, "Vzz_1e21_V_per_m2": 4.8, "asymmetry": 0.94, "Vzz_axis": "along a"}}}, "structure": {"cell": {"a": 4.174, "b": 11.931, "c": 4.11}, "sites": [["Pt", "2a", 0, 0, 0], ["Ag", "2c", 0.5, 0, 0.5], ["Au", "4i", 0, 0.3346, 0], ["Au", "4j", 0, 0.1632, 0.5]], "relaxed_in": "r²SCAN", "starting_structure": "a calculated one from the Alexandria database"}, "ground_state": {"method": "r²SCAN", "program": "dft", "energy_above_hull_meV_per_atom": 18, "magnetic_order": "none"}, "notes_on_the_results": {"notes": ["The parameters are for atoms at rest. Velocities are for the γ ray of 77.3 keV. The splitting has the sign of eQVzz, for the ground level's tabulated quadrupole moment Q of +547 mb (Stone, IAEA, INDC(NDS)-0833, 2021). A site's number counts its element's sites in the structure's order.", "At Au1 the isomer shift comes out as −0.45 mm/s.", "At Au2 the isomer shift comes out as −0.26 mm/s.", "At Au2, a coarser mesh of k-points changes the quadrupole splitting by 0.03 mm/s.", "By Löwdin's projections in the DFT code, Au1's d orbitals hold 9.76 electrons, and dxy + dx²−y² − (dxz + dyz)/2 − dz² is −0.01, with z along the axis of Vzz; Au2's d orbitals hold 9.77 electrons, and dxy + dx²−y² − (dxz + dyz)/2 − dz² is −0.01, with z along the axis of Vzz. These counts move charge from anions to cations, so they compare only between sites with like neighbours, and to about 0.03 electron. A positive imbalance makes Vzz more positive, but uneven p orbitals, which aren't counted, often outweigh it.", "The isomer shift is against a source in Pt, from the density at the nucleus by a straight line that is fitted to the measured shifts of 12 sites. It misses those by nearly a fifth of their range, so the shift isn't given as a value."]}, "run_times": {"this_property": ["r²SCAN single point with electric field gradients (6 atoms, 3,900 k-points): 67 s on 4 vCPUs (Intel Xeon).", "r²SCAN single point with electric field gradients on a coarser k-mesh as a check (6 atoms, 1,920 k-points): 46 s on 4 vCPUs (Intel Xeon).", "r²SCAN single point (6 atoms, 864 k-points): 32 s on 4 vCPUs (AMD EPYC).", "Together these used 9.7 vCPU-minutes."]}}